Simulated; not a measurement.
{"formula": "CoNi8", "space_group": "I4/mmm", "property": "relaxed structure and formation energy", "method": {"name": "r²SCAN", "program": "dft", "known_error": "On magnetic metals in our tests, it missed measured formation enthalpies by 0.08 eV per atom and volumes by 2% on average. Its competing phases and elements may have used any of our builds. Put on one zero, their energies agreed within 0.13 meV per atom in nine of ten, but about one magnetic run in fifty ended in another state."}, "notes": ["A learned potential took the relaxation's first steps, and DFT finished it. No distortion of lower symmetry was looked for, except any that an order of spins or orbitals brings, so the crystal may be unstable against one.", "The hull is built from a list of measured and predicted phases of these elements, in the same method. Most of those were relaxed by a learned potential and then loosely by DFT, which in a few left the potential's cell as it was.", "In our tests the cohesive energies of 22 transition metals missed by 0.4 eV per atom on average, and a compound carries its elements' errors in proportion.", "The states at the Fermi level are averaged over about 0.1 eV.", "A label such as Ni1 counts that element's sites, in the structure's order.", "The formation energy is relative to ferromagnetic fcc Co (lower in r²SCAN than its usual form) and ferromagnetic fcc Ni.", "r²SCAN puts the magnetic metals Cr, Fe and Co too low in energy beside many of their compounds, so one that has been made can seem unstable, most of all where that element is among its competing phases. In our tests, the formation energies of CoSb, Co₂P, Zr₂Co, HfCo₂, FeGe, FeSi and Cr₃Si lay about 0.1 to 0.2 eV per atom above measured ones, but those of Pt's alloys with Cr or Fe (CrPt₃, FePt, FePt₃ and Fe₃Pt) lay about as far below.", "r²SCAN can give a metal moments that are too large, or that the real one lacks, and can choose the wrong order."], "values": {"formation_energy_eV_per_atom": 0.089, "energy_above_hull_meV_per_atom": 95, "cohesive_energy_eV_per_atom": 4.57, "band_gap_eV": 0.0, "states_at_fermi_level_per_eV_per_atom": 1.01, "unenhanced_sommerfeld_coefficient_mJ_per_K2_per_mol_of_atoms": 2.38, "density_g_per_cm3": 9.13, "volume_Å3_per_atom": 10.68, "magnetic_order": "ferromagnetic", "kind_of_order_is_decided_in_this_method": true, "net_moment_μB_per_formula_unit": 7.55, "dimensions_of_bonding": 3, "is_polar": false, "nearest_neighbours_Å": {"Co–Ni": 2.41, "Ni–Ni": 2.41}, "neighbours": {"Co": "8 Ni at 2.41 Å and 2 Co at 2.50 Å", "Ni1": "2 Co at 2.41 Å and 8 Ni (6 at 2.42 and 2 at 2.50 Å)", "Ni2": "10 Ni (4 at 2.41, 4 at 2.42 and 2 at 2.50 Å)"}, "lowest_mixture_of_other_formulas": [{"formula": "Ni", "share_of_atoms": 0.778}, {"formula": "CoNi", "space_group": "Pmma", "share_of_atoms": 0.222, "formation_energy_eV_per_atom": -0.024, "structure_is_from": "our own calculations"}], "energy_above_that_mixture_meV_per_atom": 94}, "structure": {"cell": {"a": 8.771, "c": 2.498}, "sites": [["Co", "2a", 0, 0, 0], ["Ni", "8h", 0.3338, 0.3338, 0], ["Ni", "8i", 0.3336, 0, 0]], "relaxed_in": "r²SCAN", "before_relaxation": {"source": "a calculated one from the Alexandria database", "space_group": "I4/mmm", "cell": {"a": 8.83, "c": 2.541}, "sites": [["Co", "2a", 0, 0, 0], ["Ni", "8h", 0.3342, 0.3342, 0], ["Ni", "8i", 0.3335, 0, 0]]}}, "notes_on_the_results": {"notes": ["The crystal lies 95 meV per atom above another structure of this formula, one from Alexandria in space group I4/mmm too but with its atoms arranged differently. That structure has a formation energy of −0.007 eV per atom and 10.5 Å³ per atom, and is listed with 9 atoms in its primitive cell. On its own mesh of k-points, that structure's gap is zero in r²SCAN."]}, "run_times": {"relaxation_and_ground_state": ["The learned potential PET-OMat, first guess at the structure, which DFT may not use (9 atoms): 9 s on 4 vCPUs (AMD EPYC).", "r²SCAN single point, 7 runs: from 10 s (9 atoms, 96 k-points, spin-polarised) to 44 s (9 atoms, 1,029 k-points, spin-polarised) on 4 vCPUs (Intel Xeon), summing to 2.6 min.", "r²SCAN single point, 6 runs (spin-polarised): from 18 s (18 atoms, 160 k-points, light settings) to 2.4 min (36 atoms, 80 k-points, light settings) on 16 vCPUs (Intel Xeon), summing to 7.0 min.", "r²SCAN relaxation, 5 runs (spin-polarised): from 14 s (9 atoms, 1,029 k-points, 5 steps) to 2.1 min (18 atoms, 480 k-points, 5 steps) on 16 vCPUs, summing to 5.8 min.", "r²SCAN single point (18 atoms, 160 k-points, spin-polarised, light settings): 6.3 min on 16 vCPUs (Intel Xeon).", "r²SCAN relaxation, with its SCF unconverged (18 atoms, 196 k-points, spin-polarised, 10 steps): 19 min on 16 vCPUs (Intel Xeon).", "r²SCAN relaxation (18 atoms, 196 k-points, spin-polarised, 20 steps): 1.9 h on 16 vCPUs (Intel Xeon).", "r²SCAN single point with band energies (9 atoms, 1,029 k-points, bands at 230 k-points, spin-polarised): 26 s on 16 vCPUs (Intel Xeon).", "Together these used 41 vCPU-hours."]}}